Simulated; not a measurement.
{"formula": "GdCuO2", "space_group": "R-3m", "property": "band gap and magnetic moments under pressure", "method": {"name": "r²SCAN, from cells of slightly less and more volume with the shape and atoms relaxed, at 0 K", "program": "dft", "known_error": "In our tests of r²SCAN on nine mostly stiff crystals without moments, the gap's dE/d ln V was on average 1.0 eV from the measured one and its dE/dP 7 meV per GPa, though a soft crystal's error per GPa can be many times that, and those tests say nothing of a magnet's slopes."}, "notes": ["The remaining notes are on the crystal's structure and ground state.", "r²SCAN binds monovalent Cu in oxides too weakly against divalent Cu and the metal, by about 0.1 eV for each Cu atom in our test against measurement. So it makes Cu₂O unstable against CuO and Cu, though the real one is stable.", "The gap in r²SCAN is typically 20 to 30% too narrow, by our tests.", "r²SCAN can choose the wrong magnetic order, or give one to a crystal that really has none."], "caution": "Some of these results are doubtful; see the notes after them.", "values": {"gap_slope_with_pressure_meV_per_GPa": 1.4, "gap_slope_with_log_volume_eV": -0.17, "least_direct_gap_slope_with_log_volume_eV": -0.15, "log_moment_slope_with_log_volume": 0.02, "hydrostatic_bulk_modulus_GPa": 120}, "structure": {"cell": {"a": 3.612, "c": 16.998}, "sites": [["Gd", "3a", 0, 0, 0], ["Cu", "3b", 0, 0, 0.5], ["O", "6c", 0, 0, 0.3939]], "relaxed_in": "r²SCAN", "starting_structure": "a calculated one, made by putting other elements into a structure from the Materials Project or the Crystallography Open Database and relaxing it with the learned potential PET-OMat"}, "ground_state": {"method": "r²SCAN", "program": "dft", "energy_above_hull_meV_per_atom": 22, "band_gap_eV": 2.92, "magnetic_order": "antiferromagnetic"}, "notes_on_the_results": {"notes": ["With 2% less and more volume (steps of 0.02 in ln V), and the shape and atoms relaxed, in the same magnetic order, the pressure changes by +2.50 and −2.30 GPa, which is a bulk modulus of 120 GPa. Each 1% of volume changes a by 0.42% and c by 0.16%.", "The r²SCAN gap changes by +2 meV when squeezed and by −4 meV when stretched, so dE/d ln V is −0.17 eV and dE/dP is 1.4 meV per GPa.", "The least direct gap changes by +2 meV when squeezed and by −4 meV when stretched, so its dE/d ln V is −0.15 eV and its dE/dP is 1.2 meV per GPa.", "The integral of the spin density's size, which is 1.76 μB per atom, changes by −0.04% when squeezed and by +0.04% when stretched, so d ln m/d ln V is 0.02.", "A slope of under 1 eV in the volume is within the method's error, so even its sign is unsure."]}, "run_times": {"this_property": ["r²SCAN relaxation in a fixed cell, 9 runs (8 atoms, 300 k-points, spin-polarised): from 13 s (1 step) to 27 s (3 steps) on 16 vCPUs (AMD EPYC), summing to 2.7 min.", "r²SCAN single point with band energies, 3 runs (8 atoms, 300 k-points, spin-polarised): from 11 s (bands at 44 k-points) to 14 s (bands at 80 k-points) on 16 vCPUs (AMD EPYC), summing to 37 s.", "Together these used 53 vCPU-minutes."]}}